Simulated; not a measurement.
{"formula": "Tl2ZrI5Cl", "space_group": "I4mm", "property": "Bader charges", "method": {"name": "r²SCAN+rVV10, with Bader's analysis of the density", "program": "our DFT code", "known_error": "In our tests on over 100 crystals, our DFT code's and VASP's mean charges of an element differed by 0.01 e in the median, and by about 0.3 e at most, in perchlorates, where our DFT code's match a calculation with all the electrons."}, "notes": ["A Bader charge is not an oxidation state: in a salt it's usually smaller, and in an alloy it also counts how the atoms share the space.", "Our own script averages the atoms' charges, and gives any maximum of the density on a bond between two like atoms of a non-metal or metalloid to those atoms.", "The values leave out spin–orbit coupling.", "The remaining notes are on the crystal's structure and ground state.", "The gap of a halide in r²SCAN+rVV10 is typically 25 to 35% too narrow, by our tests.", "With spin–orbit coupling a gap in r²SCAN+rVV10 is usually too narrow, so it needn't be nearer the real one than the gap without."], "caution": "The crystal's structure or ground state is in some doubt; see the notes after the results.", "structure": {"cell": {"a": 8.097, "c": 10.501}, "sites": [["Tl", "4b", 0, 0.5, 0], ["Zr", "2a", 0, 0, 0.2276], ["I", "2a", 0, 0, 0.9588], ["I", "8c", 0.2502, 0.2502, 0.216], ["Cl", "2a", 0, 0, 0.4576]], "relaxed_in": "r²SCAN+rVV10", "starting_structure": "a calculated one from the Alexandria database"}, "values": {"mean_charges_e": {"Tl": 0.71, "Zr": 2.12, "I": -0.57, "Cl": -0.68}, "mean_basin_volumes_Å3": {"Tl": 35.7, "Zr": 13.5, "I": 45.2, "Cl": 33.5}}, "ground_state": {"method": "r²SCAN+rVV10", "program": "our DFT code", "energy_above_hull_meV_per_atom": 50, "magnetic_order": "none"}, "notes_on_the_results": {"notes": ["The remaining notes are on the crystal's structure and ground state.", "The crystal's relaxation moved far from the starting structure.", "The crystal's strongest bonds, judged by their lengths, formed layers before its relaxation, and now form a three-dimensional network."]}, "run_times": {"this_property": ["Our DFT code, r²SCAN+rVV10 single point with Bader charges (9 atoms, 5×5×5 k-mesh): 47 s on 4 vCPUs (Intel Xeon)."]}}